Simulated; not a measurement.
{"series": "The coherent twin boundary on (1 1 1) in zinc-blende ZnS, by normal strain", "what_changes": "the normal strain", "about": "These values are gathered from the members' own records, and the series may have further members that aren't given here. A pair of members is compared in the methods that have both. The methods disagree on it if two put it in opposite orders, each by more than any stated margin, and it's otherwise too close to tell if one is within that margin. Signs are counted likewise. A percentage is null where the mean size is within the margin. Agreement between methods doesn't show that they're right.", "quantities": [{"quantity": "the fault's energy, in mJ/m²", "methods_and_checks": [{"for": ["−3% of normal strain", "+3% of normal strain"], "about": "r²SCAN relaxed a member in the DFT code, with plane waves and PAW, and any other functional is a single point on that structure, scaled to its own volume but for HSE06 and TASK. The strain lies along the normal, with the plane's lattice held. Every functional's energy is at r²SCAN's constant normal stress, and counts the work done against that, which is most of the strain's effect, so their agreement on it says little. Against measured intrinsic, I2 and single Shockley faults in 20 semiconductors, the median error was 10% (6 mJ/m²) in r²SCAN, 11% in HSE06, 18% in PBEsol and 29% in LDA. r²SCAN missed by a factor of 1.7 to 4.6 in ZnO, where it was low, and in GaN, InN, BeO, ZnS and ZnSe, where it was high. Other stackings' energies weren't checked. The effect of strain or of carriers hasn't been checked against measurements."}, {"for": ["none"], "about": "r²SCAN relaxed a member in the DFT code, with plane waves and PAW, and any other functional is a single point on that structure, scaled to its own volume but for HSE06 and TASK. Against measured intrinsic, I2 and single Shockley faults in 20 semiconductors, the median error was 10% (6 mJ/m²) in r²SCAN, 11% in HSE06, 18% in PBEsol and 29% in LDA. r²SCAN missed by a factor of 1.7 to 4.6 in ZnO, where it was low, and in GaN, InN, BeO, ZnS and ZnSe, where it was high. Other stackings' energies weren't checked."}], "members": [{"member": "−3% of normal strain", "r2SCAN": 10.6, "HSE06": 5.3, "PBEsol": 10.5, "LDA": 12.8}, {"member": "none", "r2SCAN": 5.9, "HSE06": 2.5, "PBEsol": 6.0, "LDA": 7.6}, {"member": "+3% of normal strain", "r2SCAN": 2.9, "HSE06": 0.8, "PBEsol": 3.2, "LDA": 4.3}], "agreement": {"margin": 2.0, "all methods": {"on_each_member's_sign": {"agree": 2, "disagree": 0, "too_close_to_tell": 1}, "on_each_pair's_order": {"agree": 2, "disagree": 0, "too_close_to_tell": 1}}, "HSE06 against r2SCAN": {"on_each_member's_sign": {"agree": 2, "disagree": 0, "too_close_to_tell": 1}, "on_each_pair's_order": {"agree": 2, "disagree": 0, "too_close_to_tell": 1}, "mean_difference": -3.6, "mean_absolute_difference_as_percent_of_the_mean_size": 55.7, "mean_absolute_difference_in_changes_between_members_as_percent_of_their_mean_size": 41.6}, "PBEsol against r2SCAN": {"on_each_member's_sign": {"agree": 3, "disagree": 0}, "on_each_pair's_order": {"agree": 3, "disagree": 0}, "mean_difference": 0.1, "mean_absolute_difference_as_percent_of_the_mean_size": 2.6, "mean_absolute_difference_in_changes_between_members_as_percent_of_their_mean_size": 5.2}, "LDA against r2SCAN": {"on_each_member's_sign": {"agree": 3, "disagree": 0}, "on_each_pair's_order": {"agree": 3, "disagree": 0}, "mean_difference": 1.77, "mean_absolute_difference_as_percent_of_the_mean_size": 27.3, "mean_absolute_difference_in_changes_between_members_as_percent_of_their_mean_size": 10.4}}}, {"quantity": "the narrowing of the gap in the repeated cell, in eV", "methods_and_checks": [{"for": ["−3% of normal strain", "+3% of normal strain"], "about": "Repeating the fault confines an edge that it doesn't bind, which lessens a narrowing or makes it negative. A lone fault has no such part. r²SCAN relaxed a member in the DFT code, with plane waves and PAW, and any other functional is a single point on that structure, scaled to its own volume but for HSE06 and TASK. Against 12 measured falls of an exciton's energy at stacking faults, HSE06's narrowing had a median error of 23% (0.03 eV). It was within 15% for six of seven faults in 4H-SiC and 78% too large for the (4,1) fault, and 31 to 52% too small in GaN, ZnO and GaAs. Other boundaries' levels weren't checked. Cells half as long again moved five narrowings by 0.02 eV (14%) on average, and more than doubled 3C-SiC's, which is polar. The effect of strain or of carriers hasn't been checked against measurements."}, {"for": ["none"], "about": "Repeating the fault confines an edge that it doesn't bind, which lessens a narrowing or makes it negative. A lone fault has no such part. r²SCAN relaxed a member in the DFT code, with plane waves and PAW, and any other functional is a single point on that structure, scaled to its own volume but for HSE06 and TASK. Against 12 measured falls of an exciton's energy at stacking faults, HSE06's narrowing had a median error of 23% (0.03 eV). It was within 15% for six of seven faults in 4H-SiC and 78% too large for the (4,1) fault, and 31 to 52% too small in GaN, ZnO and GaAs. Other boundaries' levels weren't checked. Cells half as long again moved five narrowings by 0.02 eV (14%) on average, and more than doubled 3C-SiC's, which is polar."}], "members": [{"member": "−3% of normal strain", "HSE06": -0.015, "r2SCAN": -0.016, "TASK": -0.018}, {"member": "none", "HSE06": -0.005, "r2SCAN": -0.005, "TASK": -0.008}, {"member": "+3% of normal strain", "HSE06": -0.003, "r2SCAN": -0.004, "TASK": -0.005}], "agreement": {"margin": 0.01, "all methods": {"on_each_member's_sign": {"agree": 1, "disagree": 0, "too_close_to_tell": 2}, "on_each_pair's_order": {"agree": 1, "disagree": 0, "too_close_to_tell": 2}}, "r2SCAN against HSE06": {"on_each_member's_sign": {"agree": 1, "disagree": 0, "too_close_to_tell": 2}, "on_each_pair's_order": {"agree": 1, "disagree": 0, "too_close_to_tell": 2}, "mean_difference": -0.000667, "mean_absolute_difference_as_percent_of_the_mean_size": null, "mean_absolute_difference_in_changes_between_members_as_percent_of_their_mean_size": null}, "TASK against HSE06": {"on_each_member's_sign": {"agree": 1, "disagree": 0, "too_close_to_tell": 2}, "on_each_pair's_order": {"agree": 1, "disagree": 0, "too_close_to_tell": 2}, "mean_difference": -0.00267, "mean_absolute_difference_as_percent_of_the_mean_size": null, "mean_absolute_difference_in_changes_between_members_as_percent_of_their_mean_size": null}}}]}